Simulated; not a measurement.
{"formula": "Nb4GeC2S", "space_group": "P-6m2", "property": "Bader charges", "method": {"name": "r²SCAN, with Bader's analysis of the density", "program": "our DFT code", "known_error": "In our tests on over 100 crystals, our DFT code's and VASP's mean charges of an element differed by 0.01 e in the median, and by about 0.3 e at most, in perchlorates, where our DFT code's match a calculation with all the electrons."}, "notes": ["Sites are numbered by element in the order of the structure's list, and are given only where an element's atoms differ by 0.05 e or more.", "A Bader charge is not an oxidation state: in a salt it's usually smaller, and in an alloy it also counts how the atoms share the space.", "Our own script averages the atoms' charges, and gives any maximum of the density on a bond between two like atoms of a non-metal or metalloid to those atoms.", "Electrons between the atoms, as in an electride, count as an atom's unless the density has a maximum there."], "values": {"mean_charges_e": {"Nb": 1.49, "Ge": -0.94, "C": -1.87, "S": -1.26}, "charges_of_unlike_sites_e": {"Nb1": 1.57, "Nb2": 1.4}, "mean_basin_volumes_Å3": {"Nb": 12.6, "Ge": 20.2, "C": 11.7, "S": 18.8}}, "structure": {"cell": {"a": 3.305, "c": 11.905}, "sites": [["Nb", "2g", 0, 0, 0.3506], ["Nb", "2h", "1/3", "2/3", 0.1628], ["Ge", "1a", 0, 0, 0], ["C", "2i", "2/3", "1/3", 0.2567], ["S", "1d", "1/3", "2/3", 0.5]], "relaxed_in": "r²SCAN", "starting_structure": "a calculated one from the Open Quantum Materials Database"}, "ground_state": {"method": "r²SCAN", "program": "our DFT code", "energy_above_hull_meV_per_atom": 22, "magnetic_order": "none"}, "run_times": {"this_property": ["Our DFT code, r²SCAN single point with Bader charges (8 atoms, 1,125 k-points): 25 s on 4 vCPUs (AMD EPYC)."]}}